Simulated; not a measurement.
{"formula": "B6P", "space_group": "R-3m", "property": "sound speeds, the Debye temperature, and rough estimates of the thermal conductivity", "method": {"name": "Christoffel's equation for sound, starting from the crystal as relaxed in BEEF-vdW", "program": "VASP 6.6.1", "run_in": "BEEF-vdW", "by_quantity": ["Debye temperature, longitudinal speed of sound, transverse speed of sound: BEEF-vdW, from the elastic constants"], "in_general": "The elastic constants, from strained cells in the ground state's own method, give the speeds and the Debye temperature. Cahill's model gives the conductivity of a glass, and Slack's formula a rough one for the crystal, with no scattering calculated and the anharmonicity guessed from Poisson's ratio. In our test on 51 measured crystals, with r²SCAN's elastic constants, Slack's was typically off by a factor of 2.6, either way. The ground state's own program gives the stresses. Our own scripts fit the elastic constants to them, and apply the published formulas."}, "structure": {"cell": {"a": 5.993, "c": 11.858}, "sites": [["B", "18h", 0.1047, 0.8953, 0.3825], ["B", "18h", 0.1556, 0.8444, 0.5285], ["P", "6c", 0, 0, 0.0949]], "relaxed_in": "BEEF-vdW", "starting_structure": "a calculated one from the Materials Project"}, "values": {"longitudinal_sound_speed_of_a_polycrystal_in_km/s": 13.29, "shear_sound_speed_of_a_polycrystal_in_km/s": 8.65, "Debye_mean_of_the_sound_speeds_in_km/s": 9.48, "highest_sound_speed_in_any_direction_in_km/s": 13.6, "lowest_sound_speed_in_any_direction_in_km/s": 8.44, "acoustic_impedance_of_a_polycrystal_in_MRayl": 34.4, "Debye_temperature_from_the_elastic_constants_in_K": 1368, "least_lattice_thermal_conductivity_at_300_K_by_Cahill's_model_in_W/(m_K)": 1.8, "lattice_thermal_conductivity_at_300_K_by_Slack's_formula_in_W/(m_K)": 124.9}, "notes_on_the_results": {"notes": ["Sound, from the elastic constants by VASP's BEEF-vdW: in a polycrystal 13.29 km/s lengthwise and 8.65 in shear, from a bulk modulus of 199 GPa, a shear modulus of 194 GPa and a density of 2.59 g/cm³. Its acoustic impedance is 34.4 MRayl.", "The three waves' speeds in km/s are 13.52, 8.88 and 8.54 along a; 12.57, 8.77 and 8.77 along c. Over all directions they range from 8.44 to 13.60.", "Debye temperature: 1368 K, from a mean speed of 9.48 km/s, which is over the single crystal's directions and weights the slowest waves most.", "Cahill's model gives 1.80 W/(m K) at 300 K for the conductivity that its lattice would have as a glass, which is roughly the least that it could have.", "Slack's formula gives 120 W/(m K) at 300 K, for 14 atoms in the primitive cell and a Grüneisen parameter of 1.06, which is only guessed from Poisson's ratio, 0.13. No scattering of phonons was calculated."]}, "run_times": {"this_calculation": ["The learned potential PET-OMat, finite-difference Hessian to precondition DFT's relaxation, 4 runs (14 atoms): 9 to 12 s each on 4 vCPUs (AMD EPYC), summing to 45 s.", "VASP, BEEF-vdW relaxation in a fixed cell for the elastic constants, 4 runs (14 atoms, 175 k-points, 3 steps): 1.8 to 2.4 min each on 16 vCPUs, summing to 8.1 min.", "Together these used 2.2 vCPU-hours."]}}